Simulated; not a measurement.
{"formula": "C14H15NO2S", "space_group": "P-1", "property": "orbital make-up of the electronic states", "method": {"name": "r²SCAN+rVV10, with Löwdin's projections of the states", "program": "our DFT code", "known_error": "In our tests on 61 crystals, our DFT code and VASP agreed within 0.05 eV on a centre and 1 point on a share nine times in ten, but another choice of orbitals often changes a share by 10 to 60% of itself, and typically moves a centre by 0.1 eV, or by 0.3 for an early metal's d and 0.7 for a metal's p."}, "notes": ["Our DFT code projects the states on free atoms' orbitals, made orthogonal by Löwdin's method, and our own script averages over energy, so counts and shares are approximate.", "A shell's centre is the mean energy of the middle 80% of its filled states, over all its element's atoms, and its marks are the means around their 10% and 90% points. Its count includes its share of the bonds, so a formally empty shell has one too.", "Energies are from the valence-band top, and states are counted down to −12 eV. A shell may have gaps between its marks, so its centre is a mean and needn't be a level. Weight in a distant band can pull a mark far out, and the centre too.", "The shares of the highest filled and the lowest empty state are means over any states that are degenerate with them. Those within 0.3 eV can differ, since a flatter band nearby can outweigh that state.", "The rest of the states lies in shells that aren't named, such as most elements' outer s, or in no orbital, as between the atoms.", "The remaining notes are on the crystal's structure and ground state.", "In a crystal of molecules, the gap in r²SCAN+rVV10 was typically 35 to 45% narrower than by G₀W₀ in our tests."], "caution": "Some of these results are doubtful; see the notes after them.", "values": {"filled_shells": {"C 2p": {"electrons_per_atom": 2.9, "centre_eV": -4.1, "lower_mark_eV": -8.7, "upper_mark_eV": -0.4}, "H 1s": {"electrons_per_atom": 0.7, "centre_eV": -5.15, "lower_mark_eV": -9.7, "upper_mark_eV": -2.2}, "O 2p": {"electrons_per_atom": 4.8, "centre_eV": -3.25, "lower_mark_eV": -6.9, "upper_mark_eV": -1.7}, "N 2p": {"electrons_per_atom": 4.0, "centre_eV": -4.65, "lower_mark_eV": -9.8, "upper_mark_eV": -0.7}, "S 3p": {"electrons_per_atom": 1.5, "centre_eV": -7.06, "lower_mark_eV": -10.0, "upper_mark_eV": -3.9}}, "shares_within_0.3_eV_of_the_valence_band_top_percent": {"C 2p": 83, "N 2p": 9, "H 1s": 5, "O 2p": 2, "the rest": 1}, "shares_within_0.3_eV_of_the_conduction_band_bottom_percent": {"C 2p": 82, "H 1s": 3, "S 3p": 3, "N 2p": 3, "O 2p": 2, "the rest": 8}, "shares_of_the_highest_filled_state_percent": {"C 2p": 75, "N 2p": 15, "H 1s": 6, "O 2p": 3, "the rest": 1}, "shares_of_the_lowest_empty_state_percent": {"C 2p": 80, "H 1s": 5, "N 2p": 3, "S 3p": 3, "O 2p": 1, "the rest": 8}}, "structure": {"cell": {"a": 9.152, "b": 9.143, "c": 9.532, "alpha": 93.18, "beta": 115.34, "gamma": 116.23}, "sites": [["C", "2i", 0.0358, 0.334, 0.0212], ["C", "2i", 0.0213, 0.8177, 0.0825], ["C", "2i", 0.1157, 0.1594, 0.9082], ["C", "2i", 0.0963, 0.2162, 0.5243], ["C", "2i", 0.1539, 0.4789, 0.6914], ["C", "2i", 0.1744, 0.4047, 0.5744], ["C", "2i", 0.2257, 0.4618, 0.1121], ["C", "2i", 0.2267, 0.953, 0.1918], ["C", "2i", 0.2308, 0.6542, 0.7413], ["C", "2i", 0.3052, 0.2867, 0.9986], ["C", "2i", 0.2728, 0.5107, 0.507], ["C", "2i", 0.3265, 0.7568, 0.6714], ["C", "2i", 0.3608, 0.4386, 0.1008], ["C", "2i", 0.3481, 0.686, 0.5533], ["H", "2i", 0.0413, 0.1673, 0.3944], ["H", "2i", 0.0693, 0.6462, 0.9715], ["H", "2i", 0.074, 0.0417, 0.8284], ["H", "2i", -0.0172, 0.1467, 0.5497], ["H", "2i", 0.077, 0.3987, 0.7443], ["H", "2i", 0.2156, 0.7114, 0.8328], ["H", "2i", 0.206, 0.1861, 0.5898], ["H", "2i", 0.2679, 0.5804, 0.1905], ["H", "2i", 0.2428, 0.0801, 0.2049], ["H", "2i", 0.2768, 0.937, 0.3133], ["H", "2i", 0.2888, 0.4541, 0.4154], ["H", "2i", 0.3256, 0.9695, 0.0257], ["H", "2i", 0.4092, 0.2674, 0.9884], ["H", "2i", 0.4211, 0.7666, 0.498], ["H", "2i", 0.5084, 0.5378, 0.1706], ["O", "2i", 0.3561, 1.0147, 0.8357], ["O", "2i", 0.4163, 0.0462, 0.605], ["N", "2i", 0.3443, 0.9394, 0.1314], ["S", "2i", 0.4311, 0.9797, 0.7408]], "relaxed_in": "r²SCAN+rVV10", "starting_structure": "a measured one from the Crystallography Open Database"}, "ground_state": {"method": "r²SCAN+rVV10", "program": "our DFT code", "energy_above_hull_meV_per_atom": 182, "magnetic_order": "none"}, "notes_on_the_results": {"notes": ["What a shell has below the lowest energy that is counted, as in the 2s bands of N, O and F, is left out, so its count can be short. That limit may run through a band here, so the marks and centres of S 3p may depend on it.", "The remaining notes are on the crystal's structure and ground state.", "Its volume ends 7% smaller than in the measured structure from which it began. The calculation leaves out thermal and zero-point expansion."]}, "run_times": {"this_property": ["Our DFT code, r²SCAN+rVV10 single point with density of states (66 atoms, 48 k-points, 392-point k-mesh for the density of states): 4.1 min on 16 vCPUs (Intel Xeon)."]}}